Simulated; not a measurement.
{"formula": "SrYIn", "space_group": "Pnma", "property": "band gap", "method": {"name": "HSE06, without phonons or spin–orbit coupling, but for the values that name the coupling", "program": "dft", "known_error": "In our tests on 27 semiconductors to which it gave under 1 eV, HSE06 missed the measured gap by 0.2 eV on average."}, "notes": ["HSE06's band edges were sought on its k-mesh, at points where the ground state's bands lie at or near their edges, and where its own levels pointed to a narrower gap. So a place that symmetry doesn't fix is usually taken from those bands, and is only rough.", "The change that spin–orbit coupling makes to the gap is from HSE06 made self-consistent with it.", "Coordinates of k are in the reciprocal axes of the conventional cell."], "caution": "Some of these results are doubtful; see the notes after them.", "values": {"band_gap_eV": 0.21, "gap_type": "indirect, but nearly direct", "valence_top_at": "Γ", "conduction_bottom_at": "near k = (0.12, 0, 0)", "least_direct_gap_eV": 0.22, "least_direct_gap_at": "near k = (0.12, 0, 0)", "band_gap_with_spin_orbit_eV": 0.21, "least_direct_gap_with_spin_orbit_eV": 0.22}, "structure": {"cell": {"a": 8.504, "b": 5.242, "c": 9.249}, "sites": [["Sr", "4c", 0.0173, 0.25, 0.1825], ["Y", "4c", 0.1496, 0.25, 0.5774], ["In", "4c", 0.2807, 0.25, 0.8981]], "relaxed_in": "r²SCAN", "starting_structure": "a calculated one from the Alexandria database"}, "ground_state": {"method": "r²SCAN", "program": "dft", "energy_above_hull_meV_per_atom": 27, "band_gap_eV": 0.07, "magnetic_order": "none"}, "notes_on_the_results": {"notes": ["At their nearest, the two edges' k-points lie 0.09 Å⁻¹ apart.", "In so narrow a gap the coupling may have inverted the bands, which this calculation doesn't check."]}, "run_times": {"this_property": ["HSE06 single point with band energies, 3 runs (12 atoms, 54 k-points): from 35 s (bands at 11 k-points) to 40 s (bands at 9 k-points) on 32 vCPUs (AMD EPYC), summing to 1.9 min.", "HSE06 single point with band energies, 8 runs (12 atoms): from 16 s (8 k-points, bands at 6 k-points) to 32 s (24 k-points, bands at 9 k-points) on 16 vCPUs (AMD EPYC), summing to 3.1 min.", "r²SCAN+SOC single point with band energies (12 atoms, 45 k-points, with a search for the band edges over many further k-points): 20 s on 16 vCPUs (AMD EPYC).", "HSE06+SOC single point with band energies, 4 runs (12 atoms, 24 k-points): from 76 s (bands at 1 k-point) to 2.2 min (bands at 9 k-points) on 32 vCPUs (AMD EPYC), summing to 7.1 min.", "Together these used 5.7 vCPU-hours."]}}